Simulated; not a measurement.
{"formula": "Ba2CuS3", "space_group": "Immm", "property": "relaxed structure and formation energy", "method": {"name": "r²SCAN+rVV10", "program": "dft"}, "notes": ["A learned potential took the relaxation's first steps, and DFT finished it. No distortion of lower symmetry was looked for, except any that an order of spins or orbitals brings, so the crystal may be unstable against one.", "The hull is built from a list of measured and predicted phases of these elements, in the same method. Most of those were relaxed by a learned potential and then loosely by DFT, which in a few left the potential's cell as it was.", "In our tests the cohesive energies of 22 transition metals missed by 0.4 eV per atom on average, and a compound carries its elements' errors in proportion.", "The states at the Fermi level are averaged over about 0.1 eV.", "A label such as S1 counts that element's sites, in the structure's order.", "The formation energy is relative to bcc Ba, fcc Cu and orthorhombic S₈.", "Our list of phases has no other structure of this formula, so none was compared."], "values": {"formation_energy_eV_per_atom": -1.694, "energy_above_hull_meV_per_atom": 49, "cohesive_energy_eV_per_atom": 4.66, "band_gap_eV": 0.0, "states_at_fermi_level_per_eV_per_atom": 0.11, "unenhanced_sommerfeld_coefficient_mJ_per_K2_per_mol_of_atoms": 0.26, "density_g_per_cm3": 4.54, "volume_Å3_per_atom": 26.49, "magnetic_order": "none", "dimensions_of_bonding": 3, "is_polar": false, "nearest_neighbours_Å": {"Cu–S": 2.29, "Ba–S": 3.1}, "neighbours": {"Ba": "7 S (2 at 3.10, 1 at 3.14 and 4 at 3.23 Å)", "Cu": "4 S (2 at 2.29 and 2 at 2.40 Å) [CuS₄ square]", "S1": "2 Cu at 2.40 Å (180° apart) and 4 Ba at 3.10 Å", "S2": "1 Cu at 2.29 Å and 5 Ba (1 at 3.14 and 4 at 3.23 Å)"}, "shortest_distances_of_other_pairs_Å": {"Ba–Cu": 3.92}, "lowest_mixture_of_other_formulas": [{"formula": "BaCuS2", "space_group": "P4/nmm", "share_of_atoms": 0.667, "formation_energy_eV_per_atom": -1.389, "structure_is_from": "the Materials Project"}, {"formula": "BaS", "space_group": "Fm-3m", "share_of_atoms": 0.333, "formation_energy_eV_per_atom": -2.448, "structure_is_from": "the Materials Project"}], "energy_above_that_mixture_meV_per_atom": 49}, "structure": {"cell": {"a": 4.329, "b": 4.799, "c": 15.301}, "sites": [["Ba", "4i", 0, 0, 0.3547], ["Cu", "2a", 0, 0, 0], ["S", "2d", 0.5, 0, 0.5], ["S", "4i", 0, 0, 0.1494]], "relaxed_in": "r²SCAN+rVV10", "before_relaxation": {"source": "a calculated one from the Open Quantum Materials Database", "space_group": "Immm", "cell": {"a": 4.378, "b": 4.845, "c": 15.426}, "sites": [["Ba", "4i", 0, 0, 0.3546], ["Cu", "2a", 0, 0, 0], ["S", "2d", 0.5, 0, 0.5], ["S", "4i", 0, 0, 0.1498]]}}, "notes_on_the_results": {"notes": ["Through its 7 S, Ba shares faces with 2 Ba, edges with 7 Ba and 4 Cu, and corners with 6 Ba and 1 Cu. Through its 4 S, Cu shares edges with 8 Ba, and corners with 2 Ba and 2 Cu (Cu–S–Cu 180°).", "The relaxed crystal is itself among the listed phases, one from OQMD.", "No lower state came from starting with parallel spins."], "on_the_method": {"known_error": "On compounds with a large volume per atom in our tests, it missed measured formation enthalpies by 0.06 eV per atom and volumes by 1.7% on average. Its competing phases and elements may have used any of our builds. Put on one zero, their energies agreed within 0.13 meV per atom in nine of ten, but about one magnetic run in fifty ended in another state."}}, "run_times": {"relaxation_and_ground_state": ["The learned potential PET-MAD, first guess at the structure, which DFT may not use (6 atoms): 11 s on 4 vCPUs (AMD EPYC).", "r²SCAN+rVV10 single point, 5 runs (6 atoms): from 9 s (240 k-points, light settings) to 18 s (576 k-points) on 4 vCPUs (AMD EPYC), summing to 66 s.", "r²SCAN+rVV10 relaxation (6 atoms, 240 k-points, 6 steps): 9 s on 16 vCPUs (AMD EPYC).", "r²SCAN+rVV10 single point with band energies (6 atoms, 288 k-points, bands at 249 k-points): 8 s on 16 vCPUs (AMD EPYC).", "Together these used 9.7 vCPU-minutes."]}}